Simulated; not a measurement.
{"title": "Ge in place of C, by its depth in H-covered diamond(111)", "sort": "surface segregation", "process": "epitaxy on diamond from the vapour, or its doping, pretreatment or contamination", "equation": "Ge (deep) + C (shallow) → Ge (shallow) + C (deep)", "surface": "H-covered diamond(111): unreconstructed. Each dangling bond bears H.", "series": [{"series": "surface segregation, as the crystal changes (dopant: Ge; face: (111); cover: H)", "what_changes": "the crystal", "here": "diamond"}, {"series": "surface segregation, as the dopant changes (crystal: diamond; face: (111); cover: H)", "what_changes": "the dopant", "here": "Ge"}, {"series": "surface segregation, as the face changes (dopant: Ge; crystal: diamond; cover: H)", "what_changes": "the face", "here": "(111)"}], "method": {"slab": "The slab has 12 atomic layers, and was built at the bulk's r²SCAN+rVV10 lattice constants. Its lowest two layers are held, as is the underside's ending of H. The top's reconstruction and cover were chosen, and weren't tested against others. The dopant was relaxed from the lattice's sites. No other form, such as an interstitial, was searched for. For this record DFT relaxed all but the 48 held atoms of the slab's 224 (GeC₁₉₁H₃₂), in a periodic cell of 10.06 by 10.06 Å at 120° (0.88 nm²) that is 25 Å high. Any DFT that went into making the slab beforehand, as for its lattice constants, was done in our DFT code, another plane-wave PAW code.", "dft": "Plane-wave PAW DFT in VASP 6.6.1, with a cutoff of 500 eV, a 2×2 mesh of k-points shifted from Γ by 0.5 and 0.5 of a step, Gaussian smearing of 0.02 eV and a dipole correction. The PAW datasets are VASP's C_GW_new, Ge_d and H_GW, whose projectors are applied in real space on slabs. Structures were converged on r²SCAN+rVV10's own forces, to 0.03 eV/Å unless a doubt says otherwise, by our optimiser, in which a learned potential only chooses the next point. Each energy is then a single point from a fresh start, with its total moment held at a whole number. Where a closed shell on a slab had orbitals that polarise easily, or a narrow gap, a start with opposed moments was tried too, and a triplet if that won, if the gap was narrow or, in r²SCAN+rVV10, if one atom had filled and empty levels close together. A molecule with a small gap was tried at other total moments. Other methods began from r²SCAN+rVV10's moments, and on a slab kept an open shell's total. The lowest state is given, and that search can miss a lower one. The values in HSE06-D3(BJ), rev-vdW-DF2 and RPBE are such single points on r²SCAN+rVV10's structures, and not those methods' own minima or saddles. RPBE has no dispersion term, so can put a state that dispersion binds, as it does a large adsorbed molecule, far too high. Short launches in RPBE start each run, seed its spins, and print the charges of r²SCAN+rVV10's orbitals, which they then hold still. Their energies and forces, of which VASP can warn, aren't used.", "search": "Each slab was relaxed by DFT from the built lattice, with no search for rebuilt forms, so a lower form may exist."}, "known_errors": ["This sort of step missed our check against measurements. Against 6 measured segregation enthalpies on Si(001) and Ge(001), r²SCAN+rVV10 was off by 0.29 eV on average (53% of their mean size), and too low in 4. On the same structures the error was 0.30 eV (53%) in HSE06-D3(BJ), 0.26 eV (47%) in rev-vdW-DF2, 0.28 eV (51%) in RPBE. Of 9 differences over 0.3 eV between those cases, r²SCAN+rVV10 had the right sign in 8, and was off by 0.39 eV (72%) on average. The references are all one laboratory's, from growth that may not have reached equilibrium, and no compound was checked. These checks, and any counts of repeated searches, are from calculations in our DFT code, another code. On our DFT code's structures for 81 cases, VASP's barriers and energies differed from that code's by a mean 0.016 eV in r²SCAN+rVV10 (1.4% of their mean size), by 0.009 eV or less in HSE06-D3(BJ) and RPBE (under 1%), and by 0.031 eV in rev-vdW-DF2 (3%). In the 38 quickest of 64 cases that were repeated whole, r²SCAN+rVV10's values differed by a median 0.013 eV (1%). But three of those searches ended with another path or site, and had values up to fourfold, or 1.5 eV, apart.", "In our DFT code, a finer k-mesh moved barriers and reaction energies by under 0.01 eV on average (under 1%), and by 0.17 eV at most.", "Segregation energies can depend more on the k-mesh than that average, where the dopant gives a carrier. A dopant can also give its carrier to the surface's own states, and its energy then needn't have levelled off by the deep reference's layer. Those tests were in our DFT code.", "Energies are electronic ones, extrapolated to no smearing, with no zero-point, thermal or entropy terms and no spin–orbit coupling. They hold for this slab and coverage, and the slab's size wasn't varied for this case."], "values": [{"quantity": "segregation energy to the top atomic layer", "definition": "The neutral slab's energy with the Ge atom there, less that with it in the eighth atomic layer, so it's negative where the shallower site is favoured. There is one Ge atom to 88 Å² of the face, so neither state is the dilute bulk's. In a covered site the Ge atom starts bonded to that site's H.", "eV": {"r²SCAN+rVV10": -2.7, "HSE06-D3(BJ)": -2.57, "rev-vdW-DF2": -2.7, "RPBE": -2.66}, "agreement": "The slab's 3 methods with dispersion agree on the sign, and span 0.13 eV, or 5% of r²SCAN+rVV10's value. RPBE, without dispersion, has the same sign as r²SCAN+rVV10."}, {"quantity": "segregation energy to the second atomic layer", "definition": "As for the value before, at this site.", "eV": {"r²SCAN+rVV10": -1.89, "HSE06-D3(BJ)": -1.81, "rev-vdW-DF2": -1.8, "RPBE": -1.79}, "agreement": "The slab's 3 methods with dispersion agree on the sign, and span 0.09 eV, or 5% of r²SCAN+rVV10's value. RPBE, without dispersion, has the same sign as r²SCAN+rVV10."}, {"quantity": "segregation energy to the third atomic layer", "definition": "As for the value before, at this site.", "eV": {"r²SCAN+rVV10": -0.74, "HSE06-D3(BJ)": -0.71, "rev-vdW-DF2": -0.72, "RPBE": -0.73}, "agreement": "The slab's 3 methods with dispersion agree on the sign, and span 0.03 eV, or 4% of r²SCAN+rVV10's value. RPBE, without dispersion, has the same sign as r²SCAN+rVV10."}, {"quantity": "segregation energy to the fourth atomic layer", "definition": "As for the value before, at this site.", "eV": {"r²SCAN+rVV10": -0.15, "HSE06-D3(BJ)": -0.12, "rev-vdW-DF2": -0.14, "RPBE": -0.15}, "agreement": "The slab's 3 methods with dispersion agree on the sign, and span 0.03 eV, or 20% of r²SCAN+rVV10's value. RPBE, without dispersion, has the same sign as r²SCAN+rVV10."}], "notes": ["HSE06-D3(BJ)'s exact exchange is on VASP's coarser grid (PRECFOCK = Fast). "], "states": {"about": "All of these are r²SCAN+rVV10's, unless a key names another method. An atom's number is its place in the cell, and a bonded neighbour is any atom within about 1.3 times the sum of the covalent radii, which at a saddle can be a mere contact. A slab's gap and edges are those of the whole thin slab at its k-points, surface states and underside included, so they aren't the material's own. Those points omit Γ, so they can overstate even the slab's gap, and serve only to compare states. The dipole is the whole cell's, and is positive where its positive end is on top. Bader's charges are from VASP's smooth valence density, in basins that critic2 found, and in tests lay up to 0.23 e from those of our DFT code (about 6% of Si's, and 10% of H's). ", "each": [{"state": "Ge in the top atomic layer", "formula": "GeC₁₉₁H₃₂", "forms_relaxed_by_dft": 1, "bonded_neighbours_Å": {"Ge6": "H223 1.52, C23 1.84, C18 1.84, C22 1.84"}, "bader_charges_e": {"Ge6": 1.47}, "gap_eV": {"r²SCAN+rVV10": 3.07, "HSE06-D3(BJ)": 3.37}, "band_edges_from_the_vacuum_eV": {"r²SCAN+rVV10": {"highest_filled": -3.65, "lowest_empty": -0.58}, "HSE06-D3(BJ)": {"highest_filled": -4.05, "lowest_empty": -0.68}}, "dipole_e_Å": -0.07, "positions_Å": "Ge6 2.52 2.90 18.29; C18 2.52 1.30 17.39; C22 1.12 3.71 17.39; C23 3.91 3.71 17.39; H223 2.52 2.90 19.81"}, {"state": "Ge in the second atomic layer", "formula": "GeC₁₉₁H₃₂", "forms_relaxed_by_dft": 1, "bonded_neighbours_Å": {"Ge18": "C6 1.79, C1 1.79, C2 1.79, C34 1.92"}, "bader_charges_e": {"Ge18": 1.58}, "gap_eV": {"r²SCAN+rVV10": 3.11, "HSE06-D3(BJ)": 3.41}, "band_edges_from_the_vacuum_eV": {"r²SCAN+rVV10": {"highest_filled": -3.64, "lowest_empty": -0.52}, "HSE06-D3(BJ)": {"highest_filled": -4.03, "lowest_empty": -0.62}}, "dipole_e_Å": -0.03, "positions_Å": "C1 1.00 0.58 18.05; C2 4.03 0.57 18.05; C6 2.51 3.21 18.05; Ge18 2.52 1.45 17.70; C34 2.51 1.45 15.77"}, {"state": "Ge in the third atomic layer", "formula": "GeC₁₉₁H₃₂", "forms_relaxed_by_dft": 1, "bonded_neighbours_Å": {"Ge34": "C55 1.78, C50 1.78, C54 1.78, C18 1.83"}, "bader_charges_e": {"Ge34": 1.61}, "gap_eV": {"r²SCAN+rVV10": 3.02, "HSE06-D3(BJ)": 3.32}, "band_edges_from_the_vacuum_eV": {"r²SCAN+rVV10": {"highest_filled": -3.61, "lowest_empty": -0.59}, "HSE06-D3(BJ)": {"highest_filled": -4.0, "lowest_empty": -0.68}}, "dipole_e_Å": -0.07, "positions_Å": "C18 2.51 1.45 17.78; Ge34 2.51 1.45 15.95; C50 2.52 -0.19 15.26; C54 1.09 2.27 15.26; C55 3.94 2.27 15.26"}, {"state": "Ge in the fourth atomic layer", "formula": "GeC₁₉₁H₃₂", "forms_relaxed_by_dft": 1, "bonded_neighbours_Å": {"Ge54": "C38 1.77, C33 1.77, C34 1.77, C70 1.78"}, "bader_charges_e": {"Ge54": 1.63}, "gap_eV": {"r²SCAN+rVV10": 3.05, "HSE06-D3(BJ)": 3.38}, "band_edges_from_the_vacuum_eV": {"r²SCAN+rVV10": {"highest_filled": -3.65, "lowest_empty": -0.6}, "HSE06-D3(BJ)": {"highest_filled": -4.04, "lowest_empty": -0.66}}, "dipole_e_Å": -0.07, "positions_Å": "C33 -0.18 1.35 15.93; C34 2.70 1.35 15.93; C38 1.26 3.84 15.93; Ge54 1.26 2.18 15.33; C70 1.26 2.18 13.55"}, {"state": "Ge in the eighth atomic layer", "formula": "GeC₁₉₁H₃₂", "forms_relaxed_by_dft": 1, "bonded_neighbours_Å": {"Ge114": "C98 1.76, C102 1.76, C97 1.76, C130 1.77"}, "bader_charges_e": {"Ge114": 1.64}, "gap_eV": {"r²SCAN+rVV10": 2.99, "HSE06-D3(BJ)": 3.3}, "band_edges_from_the_vacuum_eV": {"r²SCAN+rVV10": {"highest_filled": -3.58, "lowest_empty": -0.59}, "HSE06-D3(BJ)": {"highest_filled": -3.97, "lowest_empty": -0.67}}, "dipole_e_Å": -0.06, "positions_Å": "C97 1.07 0.62 11.81; C98 3.96 0.62 11.81; C102 2.52 3.12 11.81; Ge114 2.52 1.45 11.22; C130 2.52 1.45 9.46"}]}, "run_times": ["r²SCAN+rVV10 relaxation in VASP, with the learned potential PET-MAD choosing the steps, 5 runs (224 atoms): 964 to 2,804 s each on 32 vCPUs (AMD EPYC, Intel Xeon).", "r²SCAN+rVV10 single point in VASP, after a rough start in RPBE, 5 runs (224 atoms): 440 to 618 s each on 32 vCPUs (AMD EPYC, Intel Xeon).", "rev-vdW-DF2 single point in VASP, after a rough start in RPBE, 5 runs (224 atoms): 323 to 545 s each on 32 vCPUs (AMD EPYC).", "RPBE single point in VASP, after a rough start in RPBE, 5 runs (224 atoms): 240 to 326 s each on 32 vCPUs (AMD EPYC, Intel Xeon).", "HSE06-D3(BJ) single point in VASP, after a rough start in RPBE, 5 runs (224 atoms): 4,626 to 6,676 s each on 32 vCPUs (AMD EPYC)."]}